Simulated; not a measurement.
{"formula": "Ba3CeInS6", "space_group": "R-3c", "property": "electric field gradients and quadrupole couplings", "method": {"name": "r²SCAN+rVV10", "program": "dft", "known_error": "In our tests on 74 crystals, none a known magnet or with a U, 83 quadrupole couplings lay typically 10% from the measured ones, but small ones can be far off, and in four salts with nearly degenerate d orbitals Fe's Mössbauer splittings were mostly 1.6 to 3 times too large."}, "notes": ["The gradients are for atoms at rest. Vzz is the tensor's principal value of largest size. A coupling is the size of eQVzz/h, for the isotope's tabulated quadrupole moment Q (Stone, IAEA, INDC(NDS)-0833, 2021).", "Spin–orbit coupling is left out, which can move the gradients at and beside Ce and In. In our tests it moved some heavy elements' by next to nothing, and Bi's in Bi₂Se₃ by over half.", "The gradients are those of the magnetic state, whose order, uneven filling of the orbitals or slight distortion can give a site a gradient or an asymmetry that the structure's symmetry forbids. Where it makes a site's atoms differ, the largest is given. An NQR line leaves out the hyperfine field of that order, which would split it.", "The remaining notes are on the crystal's structure and ground state.", "r²SCAN leaves the 4f electron of trivalent Ce at the Fermi level, which can make an insulator a metal. A partly filled 4f shell has several states in r²SCAN, and a calculation can end in one that is up to 0.1 eV per atom above the lowest.", "r²SCAN+rVV10 can choose the wrong magnetic order, or give one to a crystal that really has none."], "caution": "The crystal's structure or ground state is in some doubt; see the notes after the results.", "values": {"sites": {"Ba": {"Vzz_1e21_V_per_m2": 4.63, "asymmetry": 0.43, "isotope": "137Ba", "quadrupole_coupling_size_MHz": 26.4, "highest_NQR_line_MHz": 13.6}, "Ce": {"Vzz_1e21_V_per_m2": null}, "In": {"Vzz_1e21_V_per_m2": -1.95, "asymmetry": 0.0, "Vzz_axis": "along c", "isotope": "115In", "quadrupole_coupling_size_MHz": 36.4, "highest_NQR_line_MHz": 6.06}, "S": {"Vzz_1e21_V_per_m2": 5.25, "asymmetry": 0.16, "isotope": "33S", "quadrupole_coupling_size_MHz": 8.81, "highest_NQR_line_MHz": 4.42}}}, "structure": {"cell": {"a": 12.136, "c": 14.048}, "sites": [["Ba", "18e", 0.3795, 0, 0.25], ["Ce", "6a", 0, 0, 0.25], ["In", "6b", 0, 0, 0], ["S", "36f", 0.028, 0.1866, 0.3869]], "relaxed_in": "r²SCAN+rVV10", "starting_structure": "a guess, made by putting other elements into another crystal's structure, and relaxing or resizing it with learned potentials"}, "ground_state": {"method": "r²SCAN+rVV10", "program": "dft", "energy_above_hull_meV_per_atom": 0, "magnetic_order": "antiferromagnetic", "kind_of_order_is_decided_in_this_method": false}, "notes_on_the_results": {"notes": ["In 10²¹ V/m², Vzz comes out as −12.1 (asymmetry 0.00) at Ce. That isn't given as a value, since the f shell may be partly filled, and this calculation can't be relied on for which of its orbitals are filled.", "By Löwdin's projections, In's p orbital along the axis of Vzz holds 0.56 electrons, and the two across it 0.54 each on average. These counts move charge from anions to cations, so they compare only between sites with like neighbours, and to about 0.03 electron. In our tests an imbalance of under 0.2 electron followed the gradient poorly.", "The remaining notes are on the crystal's structure and ground state.", "The magnetic order is undecided, since the states that were compared may fill their orbitals differently.", "Beside the open 4f shell of trivalent Ce, the gap in r²SCAN+rVV10 usually opens at the 4f levels, and one of this size was typically a third of HSE06's in our tests."]}, "run_times": {"this_property": ["r²SCAN+rVV10 single point with electric field gradients (22 atoms, 80 k-points, spin-polarised): 74 s on 16 vCPUs (Intel Xeon).", "r²SCAN+rVV10 single point (22 atoms, 80 k-points, spin-polarised): 2.2 min on 16 vCPUs (Intel Xeon).", "Together these used 55 vCPU-minutes."]}}